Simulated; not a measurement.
{"formula": "Ni2Fe3Cr(PO4)6", "space_group": "R3", "property": "effective masses", "method": {"name": "r²SCAN+U without spin–orbit coupling or phonons, as the bare bands' conductivity masses, averaged over each edge's carriers at 300 K", "program": "The DFT code and BoltzTraP2 26.3.1"}, "notes": ["A carrier's mass is the harmonic mean over directions.", "The distance to the next band is the least at one k-point, among the states within 0.1 eV of the edge.", "A density-of-states mass is that of one band with both spins which would hold as many carriers.", "The moments are held in their order, which a real crystal may have lost at 300 K. Another order, even of nearly the same energy, can halve or double a heavy mass.", "These masses can depend strongly on the U, and with the same U two codes differed by a quarter in one of our tests. Real carriers in such a crystal may hop as small polarons, which are left out.", "The remaining notes are on the crystal's structure and ground state.", "In our tests on oxides, the gap in r²SCAN with a U missed measured ones by 0.5 eV on average, and was about as often too wide as too narrow.", "r²SCAN+U can choose the wrong magnetic order, or give one to a crystal that really has none."], "caution": "Some of these results are doubtful; see the notes after them.", "values": {"electron_mass_mₑ": 19, "electron_masses_by_direction_mₑ": {"in the ab plane": 30, "along c": 12}, "electron_density_of_states_mass_mₑ": 11, "effective_density_of_conduction_states_at_300_K_per_cm3": 8.9e+20, "conduction_bottom_at": "Γ", "distance_to_the_next_conduction_band_of_its_spin_eV": 0.0, "distance_to_the_conduction_bottom_of_the_other_spin_eV": 2.01, "hole_mass_mₑ": 4.8, "hole_masses_by_direction_mₑ": {"in the ab plane": 3.4, "along c": 35}, "hole_density_of_states_mass_mₑ": 3.5, "effective_density_of_valence_states_at_300_K_per_cm3": 1.7e+20, "valence_top_at": "Γ", "distance_to_the_next_valence_band_of_its_spin_eV": 0.01, "distance_to_the_valence_top_of_the_other_spin_eV": 0.07}, "structure": {"cell": {"a": 8.515, "c": 20.294}, "sites": [["Ni", "3a", 0, 0, -0.0005], ["Ni", "3a", 0, 0, 0.5003], ["Fe", "3a", 0, 0, 0.1427], ["Fe", "3a", 0, 0, 0.3557], ["Fe", "3a", 0, 0, 0.642], ["Cr", "3a", 0, 0, 0.8562], ["P", "9b", 0.0387, 0.369, 0.9149], ["P", "9b", 0.0401, 0.6684, 0.4153], ["O", "9b", -0.0068, 0.1964, 0.3109], ["O", "9b", 0.0095, 0.8186, 0.8111], ["O", "9b", 0.0103, 0.1721, 0.9211], ["O", "9b", 0.0232, 0.8371, 0.428], ["O", "9b", 0.1455, 0.4602, 0.8535], ["O", "9b", 0.1466, 0.6834, 0.3544], ["O", "9b", 0.1646, 0.4838, 0.2396], ["O", "9b", 0.1668, 0.685, 0.7402]], "relaxed_in": "r²SCAN+U (U = 2.4 eV on Ni, 2.5 eV on Fe and 1 eV on Cr)", "starting_structure": "a calculated one from the Materials Project"}, "ground_state": {"method": "r²SCAN+U", "program": "dft", "energy_above_hull_meV_per_atom": 42, "magnetic_order": "ferrimagnetic", "kind_of_order_is_decided_in_this_method": false}, "notes_on_the_results": {"notes": ["Two bands of one spin meet at the conduction bottom, to within 5 meV.", "The gap of these bands, 0.34 eV, is well under HSE06's, 1.01, but HSE06 can overstate the gaps of such compounds, so either may be the nearer.", "The real crystal may be a metal, without these band edges.", "The remaining notes are on the crystal's structure and ground state.", "The magnetic order is undecided, since the lowest states are too close to rank with confidence.", "The gap depends on the order: in r²SCAN+U and on the same k-points, another state, with opposed spins and no net moment, has a gap that is 0.05 eV wider."], "on_the_method": {"known_error": "We have no test on magnets or on bands as narrow as its electrons' and holes', whose masses depend strongly on the functional and the U, and whose real carriers often hop as small polarons."}}, "run_times": {"this_property": ["r²SCAN+U single point with band energies, 6 runs (36 atoms, 98 k-points, spin-polarised): from 34 s (bands at 1 k-point) to 6.0 min (bands at 320 k-points) on 16 vCPUs (AMD EPYC), summing to 17 min.", "BoltzTraP2, band interpolation and Boltzmann transport (36 atoms, 16 bands, 176 irreducible k-points): 8 s on 4 vCPUs (AMD EPYC).", "Together these used 4.5 vCPU-hours."]}}